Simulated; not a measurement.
{"formula": "C9H21O4P", "space_group": "P6_3", "property": "relaxed structure and formation energy", "method": {"name": "r²SCAN+rVV10", "program": "dft", "known_error": "On molecular and organic crystals with hydrogen in our tests, none with a Hubbard U, it put 14 formation energies 0.1 eV per atom below their measured enthalpies, and made volumes 5% too small, on average. Its competing phases and elements may have used any of our builds. Put on one zero, their energies agreed within 0.13 meV per atom in nine of ten, but about one magnetic run in fifty ended in another state."}, "notes": ["The hull is built from a list of measured and predicted phases of these elements, in the same method. Most of those were relaxed by a learned potential and then loosely by DFT, which in a few left the potential's cell as it was.", "The formation energy leaves out zero-point energy, which matters with so much hydrogen.", "The cohesive energy is relative to free atoms, and not to free molecules.", "An organic compound can lie far above the hull and still keep, since its bonds change only over high barriers.", "The groups are judged by their atoms' distances, and leave out bonds to metals.", "A label such as C1 counts that element's sites, in the structure's order.", "The formation energy is relative to graphite, H₂ molecules, black P (measured enthalpies usually start from red P or else from white P, which lies higher) and O₂ molecules.", "Our list of phases has no other structure of this formula, so none was compared.", "In a crystal of molecules, the gap in r²SCAN+rVV10 was typically 35 to 45% narrower than by G₀W₀ in our tests."], "values": {"formation_energy_eV_per_atom": -0.414, "energy_above_hull_meV_per_atom": 126, "cohesive_energy_eV_per_atom": 4.23, "band_gap_eV": 5.99, "gap_is_direct": false, "least_direct_gap_eV": 6.14, "density_g_per_cm3": 1.34, "volume_Å3_per_atom": 7.92, "magnetic_order": "none", "covalent_groups_of_non_metals_per_formula_unit": {"C9H21O4P": 1}, "dimensions_of_bonding": 0, "is_polar": true, "nearest_neighbours_Å": {"H–O": 0.98, "C–H": 1.09, "P–O": 1.53}, "neighbours": {"C1": "2 H at 1.09 Å (107° apart) and 2 C at 1.52 and 1.53 Å (C–C–C 112°)", "C2": "2 H at 1.10 Å (107° apart), 1 O at 1.42 Å and 1 C at 1.52 Å (O–C–C 112°)", "C3": "2 H at 1.10 Å (107° apart), 1 C at 1.53 Å and 1 P at 1.80 Å (C–C–P 113°)", "H1, H2, H3, H4, H5 and H6": "1 C at 1.09 to 1.10 Å", "H7": "1 O at 0.98 Å, facing 1 O at 1.80 Å (O–H···O 178°)", "P": "1 O at 1.53 Å and 3 C at 1.80 Å", "O1": "1 P at 1.53 Å", "O2": "1 H at 0.98 Å and 1 C at 1.42 Å"}, "lowest_mixture_of_other_formulas": [{"formula": "CH4", "space_group": "I-43m", "share_of_atoms": 0.643, "formation_energy_eV_per_atom": -0.258, "structure_is_from": "the Materials Project"}, {"formula": "H3PO4", "space_group": "P2_1/c", "share_of_atoms": 0.229, "formation_energy_eV_per_atom": -1.641, "structure_is_from": "the Materials Project"}, {"formula": "C", "share_of_atoms": 0.129}], "energy_above_that_mixture_meV_per_atom": 126}, "structure": {"cell": {"a": 9.623, "c": 6.914}, "sites": [["C", "6c", 0.0347, 0.3938, 0], ["C", "6c", 0.0616, 0.7803, 0.5647], ["C", "6c", 0.212, 0.4679, 0.0525], ["H", "6c", 0.0153, 0.5388, 0.5695], ["H", "6c", 0.0247, 0.8539, 0.483], ["H", "6c", 0.0196, 0.3992, 0.8439], ["H", "6c", 0.038, 0.7895, 0.7185], ["H", "6c", 0.1326, 0.7381, -0.0009], ["H", "6c", 0.2263, 0.4741, 0.2102], ["H", "6c", 0.2192, 0.4823, 0.6025], ["P", "2b", "1/3", "2/3", 0.9566], ["O", "2b", "1/3", "2/3", 0.7355], ["O", "6c", 0.1546, 0.3828, 0.53]], "relaxed_in": "r²SCAN+rVV10", "before_relaxation": {"source": "a measured one from the Crystallography Open Database", "space_group": "P6_3", "cell": {"a": 9.736, "c": 7.223}, "sites": [["C", "6c", 0.0369, 0.3966, 0], ["C", "6c", 0.0599, 0.773, 0.567], ["C", "6c", 0.2119, 0.4708, 0.0525], ["H", "6c", 0.006, 0.5403, 0.5539], ["H", "6c", 0.0226, 0.8379, 0.505], ["H", "6c", 0.0278, 0.399, 0.8651], ["H", "6c", 0.0435, 0.7765, 0.7004], ["H", "6c", 0.1503, 0.7481, 0.0082], ["H", "6c", 0.2213, 0.4763, 0.1878], ["H", "6c", 0.223, 0.489, 0.5932], ["P", "2b", "1/3", "2/3", 0.9585], ["O", "2b", "1/3", "2/3", 0.749], ["O", "6c", 0.1622, 0.3858, 0.5318]]}}, "measured": ["Measured at 223 K: a = 9.736 Å and c = 7.223 Å (Durrell et al., Crystal Growth & Design, 2010; COD 4501590). The relaxed volume is 6.5% smaller. In the measured cell, the relaxed fractional coordinates put every atom but H within 0.09 Å of its measured place, and every H within 0.22 Å. A measured place of H is often rough, above all where it was found with X-rays, which hardly see H and put it too near the atom that it is bonded to."], "notes_on_the_results": {"notes": ["DFT reaches this structure both by itself and after a learned potential has taken the relaxation's first steps. No distortion of lower symmetry was looked for, except any that an order of spins or orbitals brings, so the crystal may be unstable against one.", "Its volume ends 6% smaller than in the measured structure from which it began. The calculation leaves out thermal and zero-point expansion.", "The strongest bonds, judged by their lengths, form separate C₉H₂₁PO₄ groups, and the shortest contact between those is H–O at 1.80 Å. Between atoms other than H it is O–O at 2.78 Å.", "No moments survive from a start with parallel spins.", "The band gap is indirect, from A to K. The least direct gap lies at a point near k = (0, 0, 0.28). Here k is in the reciprocal axes of the conventional cell."]}, "run_times": {"relaxation_and_ground_state": ["The learned potential PET-MAD, first guess at the structure, which DFT may not use (70 atoms): 24 s on 4 vCPUs (AMD EPYC).", "r²SCAN+rVV10 single point, 2 runs (70 atoms, 36 k-points, spin-polarised): 16 to 19 s each on 16 vCPUs (AMD EPYC).", "r²SCAN+rVV10 relaxation, 4 runs (70 atoms): from 8 s (12 k-points, 4 steps) to 43 s (36 k-points, 11 steps) on 16 vCPUs (AMD EPYC), summing to 81 s.", "r²SCAN+rVV10 single point with band energies, 2 runs (70 atoms, 36 k-points): 19 s (bands at 25 k-points) and 31 s (bands at 49 k-points) on 16 vCPUs (AMD EPYC).", "Together these used 46 vCPU-minutes."]}}